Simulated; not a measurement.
{"material": "amorphous SiO₂/largely crystalline HfO₂ with an oxide layer of 75% P and 25% In", "family": "dipole layers between amorphous silica and largely crystalline hafnia", "design": {"dopant": "P", "codopant": "In", "share": 25}, "added_cations_1e14_per_cm2": {"In": 1.81, "P": 5.44}, "method": "Learned potentials made this structure. NEP89 quenched the two films, and PET-MAD relaxed them, and then, with every mass set to 25 u, melted the middle of the stack at 5000 K, held it at 3200 K for 4.5 ps, cooled it to 1400 K in 9 ps and then to 100 K, and relaxed it. r²SCAN in our DFT code at 500 eV (PAW, Γ point, dipole correction) then relaxed it for up to 12 steps, towards 0.12 eV/Å. Atoms tagged 0 stayed where the potentials put them, and those tagged 2 moved as one body. The undoped stacks' and crystalline oxides' values were calculated beforehand in our DFT code, with the same PAW files. A threshold shift is the vacuum step of a blank, which is the same stack with a layer of HfO₂, less this stack's. In trials with P alone, no chain of bonds joined the silica to the hafnia in 3 of 16 cells. The shift of such a cell is that of two separate faces with the oxide between them, and not of a bonded gate stack.", "check_against_measurements": {"summary": "This method missed its check against measured shifts twice. At first, against the stack with no layer, only three of La, Al, Y, Mg and Sc had the right sign, where four were asked. The blank was brought in after that, and Ti, Ta, Sr and three lanthanides were tried, the last with Y standing in for them in the melt. Differences between layers were then 0.32 V off (root mean square), where 0.25 was allowed and predicting no change gives 0.44. Against the blank, ten of the 11 shifts were too negative, and two of the three measured as positive weren't reproduced. The most negative shift was about twice the largest reported for it, and for the four new elements with negative measured shifts, differences were no better than predicting none. So the check supports a large change's direction, and not its size. Most measured doses are unknown, and two values are inferred from abstracts. The other elements, and the gap, thickness and energy, are unchecked.", "properties": {"threshold shift": {"bar": "missed, with differences between layers 0.32 V off, where 0.25 was allowed and predicting no change gives 0.44, and two of three measured positive shifts not reproduced", "least_change_taken_as_resolved": "0.75 V"}}}, "limits": "There is no silicon channel, gate metal or fixed charge, and the layer was put at the interface by hand. The potentials have no explicit long-range electrostatics. PET-MAD's energies favour large dipoles more than r²SCAN's do, so it probably exaggerates differences between layers. The slab's free faces can set its gap. The melt's height is fixed by an assumed volume for each oxide, which the added thickness mostly repeats.", "zero_of_the_shifts": "The blank only adds HfO₂ to HfO₂, which should shift nothing, yet its vacuum step lies 0.26 ± 0.05 V from that of the stack with no layer, for an unknown cause. So the zero of these shifts is unsure by about that much, and those from the blank were mostly more negative than the measured ones.", "cells": 124, "threshold_shift_V": {"mean": -0.354, "standard_error": 0.098}, "added_thickness_angstrom": {"mean": 3.529, "standard_error": 0.031}, "slab_gap_r2SCAN_plus_HSE06_opening_eV": {"mean": 4.467, "standard_error": 0.062}, "energy_per_cation_from_crystalline_oxide_eV": {"mean": -0.632, "standard_error": 0.034}, "single_cells_shifts_V": [-0.51, -0.43, -0.02, -0.53, 0.03, 0.11, 1.02, -2.18, -0.01, 2.08, -0.22, -0.75, -0.4, -1.71, 1.71, -1.14, -1.61, -0.29, 0.05, -0.68, -1.77, -0.88, -2.01, 2.05, -2.0, 0.32, 0.02, 0.01, 0.28, -0.54, -1.72, -0.52, 0.47, -0.81, 0.07, 0.16, 0.92, -0.86, -1.02, 0.35, -0.97, -1.02, -1.4, 0.17, 1.33, 1.55, 1.19, 0.15, -0.26, 0.08, -0.04, 0.79, -0.26, -1.05, -0.08, 0.5, -1.31, -0.2, -0.02, -1.58, 0.37, 0.69, -1.03, 0.71, -0.52, -0.49, -0.59, -1.44, 0.36, -1.44, -0.88, -1.55, -1.12, -0.65, -1.61, -0.03, -4.01, -0.3, 1.18, -0.21, 0.94, -0.99, -1.83, -0.36, -1.32, -0.28, -2.72, 0.45, 0.7, -3.22, 0.65, -1.13, 0.49, -1.61, -1.07, -1.13, -1.49, -0.79, 1.42, 0.46, 1.68, -0.82, -1.15, -1.33, 0.94, -2.43, 0.57, -1.59, -1.22, -1.19, -0.04, -0.39, -0.46, -0.1, 0.46, -1.36, 0.05, 0.11, -0.03, 0.96, 2.66, 0.21, 0.13, 1.3], "report": "Means over 124 cells, each ± its standard error. Learned potentials melted, quenched and relaxed them, and r²SCAN relaxed their middles further.\nLeft out: 4 because the gap was under 0.2 eV.\nThreshold shift from the blank: −0.35 ± 0.10 V. Single cells scatter by 1.09 V, with quartiles of −1.12, −0.28 and +0.32 V.\nThat is a dipole of −0.13 ± 0.04 D for each added cation, counted positive where the hafnia's side is positive.\nFrom the stack with no layer, the shift would be −0.08 ± 0.09 V. The check against measurements didn't settle which zero is better.\nFormal ionic charges on the same atoms, with no electronic screening, would give −0.78 ± 0.29 V from the blank.\nIn 4 of the cells, HSE06 at fixed atoms moves the shift by −0.04 ± 0.02 V. That isn't included.\nNo measured shift was compared for In.\nNo measured shift was compared for P.\nIn: effective coordination number 4.5, with In–O bonds of 2.11 Å. Of its oxygens, 19% also bind Si and 40% Hf. Its depths have a standard deviation of 1.9 Å.\nP: effective coordination number 3.9, with P–O bonds of 1.54 Å. Of its oxygens, 13% also bind Si and 60% Hf. Its depths have a standard deviation of 1.8 Å.\nAgainst the stack with no layer, Si–O–Si bridges change by +1.5 ± 0.2 a cell, and oxygens on just one Si by −2.8 ± 0.3. Against the blank, whose HfO₂ itself opens about two bridges, they change by +3.5 ± 0.2 and −6.8 ± 0.3.\nThickness added to the stack with no layer: +3.53 ± 0.03 Å. The melt was held 3.45 Å taller, by an assumed 47.5 Å³ for each added cation with its oxygen, so this thickness mostly repeats an input.\nGap of the whole slab: 4.47 ± 0.06 eV, against 5.10 in the blank. It is r²SCAN's mean of 3.36 eV, plus the 1.10 eV that HSE06 adds in 4 of the cells.\nIn r²SCAN the highest filled state lies 95% on O, with 42% in the two unmelted outer layers. In r²SCAN the lowest empty state lies 49% on O, 27% on In, 19% on Hf, with 20% in the two unmelted outer layers. A state's shares are as our DFT code divides it among the atoms, and another division would give other shares.\nEnergy to take in a cation from In₂O₃ (space group 206, relaxed in r²SCAN in VASP) and P₂O₅ (space group 62, relaxed in r²SCAN in VASP): −0.63 ± 0.03 eV. It includes what the fast quench leaves in the glass.\nIn trials with P alone, no chain of bonds joined the silica to the hafnia in 3 of 16 cells. The shift of such a cell is that of two separate faces with the oxide between them, and not of a bonded gate stack.\nr²SCAN's root mean square force on the melted atoms was 0.21 eV/Å before it relaxed them. The largest force left in a cell has a median of 0.10 eV/Å, and is at most 3.52.", "run_times": ["melt and quench of 2 cells with the learned potential PET-MAD, 64 runs (170 atoms): 2,141 to 4,055 s each on 4 vCPUs (AMD EPYC, Intel Xeon).", "r²SCAN relaxation in our DFT code, 128 runs (170 atoms): 120 to 1,456 s each on 16 vCPUs (AMD EPYC, Intel Xeon).", "HSE06 single point in our DFT code, 4 runs (170 atoms): 403 to 1,291 s each on 16 vCPUs (AMD EPYC, Intel Xeon)."]}